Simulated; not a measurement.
{"formula": "La5Pd2In19", "space_group": "P4/mmm", "property": "electric field gradients and quadrupole couplings", "method": {"name": "r²SCAN", "program": "our DFT code", "known_error": "In our tests on 74 crystals, 83 quadrupole couplings of various elements lay typically 10% from the measured ones, and within 25% four times in five, though small ones can be far off."}, "notes": ["The gradients are for atoms at rest. Vzz is the tensor's principal value of largest size. A coupling is the size of eQVzz/h, for the isotope's tabulated quadrupole moment Q (Stone, IAEA, INDC(NDS)-0833, 2021). A site's number counts its element's sites in the structure's order.", "Spin–orbit coupling is left out, which can move the gradients at and beside In. In our tests it moved some heavy elements' by next to nothing, and Bi's in Bi₂Se₃ by over half.", "The gradient at Pd is what is left of large parts that cancel. In our repeats of gradients over 0.3 × 10²¹ V/m² that passed our other checks, our DFT code's and VASP's sizes differed by over a quarter at 3 of 36 sites of Pd and 12 of 55 of Pt."], "caution": "Some of these results are doubtful; see the notes after them.", "structure": {"cell": {"a": 4.762, "c": 29.55}, "sites": [["La", "1a", 0, 0, 0], ["La", "2g", 0, 0, 0.1614], ["La", "2g", 0, 0, 0.4194], ["Pd", "2g", 0, 0, 0.2909], ["In", "1c", 0.5, 0.5, 0], ["In", "2e", 0, 0.5, 0.5], ["In", "2h", 0.5, 0.5, 0.1624], ["In", "2h", 0.5, 0.5, 0.4182], ["In", "4i", 0, 0.5, 0.0804], ["In", "4i", 0, 0.5, 0.24], ["In", "4i", 0, 0.5, 0.3411]], "relaxed_in": "r²SCAN", "starting_structure": "a guess, made by putting other elements into another crystal's structure, and relaxing or resizing it with learned potentials"}, "values": {"sites": {"La1": {"Vzz_1e21_V_per_m2": null}, "La2": {"Vzz_1e21_V_per_m2": 0.33, "asymmetry": 0.0, "isotope": "139La", "quadrupole_coupling_size_MHz": 1.66, "highest_NQR_line_MHz": 0.355}, "La3": {"Vzz_1e21_V_per_m2": 0.24, "asymmetry": 0.0, "isotope": "139La", "quadrupole_coupling_size_MHz": 1.18, "highest_NQR_line_MHz": 0.253}, "Pd": {"Vzz_1e21_V_per_m2": -1.71, "asymmetry": 0.0, "isotope": "105Pd", "quadrupole_coupling_size_MHz": 27.3, "highest_NQR_line_MHz": 8.2}, "In1": {"Vzz_1e21_V_per_m2": 11.9, "asymmetry": 0.0, "Vzz_axis": "along c", "isotope": "115In", "quadrupole_coupling_size_MHz": 223, "highest_NQR_line_MHz": 37.2}, "In2": {"Vzz_1e21_V_per_m2": 12.9, "asymmetry": 0.17, "Vzz_axis": "at right angles to c", "isotope": "115In", "quadrupole_coupling_size_MHz": 242, "highest_NQR_line_MHz": 40.2}, "In3": {"Vzz_1e21_V_per_m2": 9.75, "asymmetry": 0.0, "Vzz_axis": "along c", "isotope": "115In", "quadrupole_coupling_size_MHz": 182, "highest_NQR_line_MHz": 30.3}, "In4": {"Vzz_1e21_V_per_m2": 9.61, "asymmetry": 0.0, "Vzz_axis": "along c", "isotope": "115In", "quadrupole_coupling_size_MHz": 179, "highest_NQR_line_MHz": 29.9}, "In5": {"Vzz_1e21_V_per_m2": 12.2, "asymmetry": 0.06, "Vzz_axis": "at right angles to c", "isotope": "115In", "quadrupole_coupling_size_MHz": 228, "highest_NQR_line_MHz": 37.9}, "In6": {"Vzz_1e21_V_per_m2": 16.5, "asymmetry": 0.18, "Vzz_axis": "at right angles to c", "isotope": "115In", "quadrupole_coupling_size_MHz": 308, "highest_NQR_line_MHz": 51.2}, "In7": {"Vzz_1e21_V_per_m2": 16.5, "asymmetry": 0.2, "Vzz_axis": "at right angles to c", "isotope": "115In", "quadrupole_coupling_size_MHz": 309, "highest_NQR_line_MHz": 51.3}}}, "ground_state": {"method": "r²SCAN", "program": "our DFT code", "energy_above_hull_meV_per_atom": 2, "magnetic_order": "none"}, "notes_on_the_results": {"notes": ["In 10²¹ V/m², Vzz comes out as +0.69 (asymmetry 0.00) at La1. That isn't given as a value, since it changes much with the k-points.", "At In2, a coarser mesh of k-points changes the gradient by 9%.", "At In5, a coarser mesh of k-points changes the gradient by 9%.", "By Löwdin's projections, In2's p orbital along the axis of Vzz holds 0.52 electrons, and the two across it 0.68 each on average; In6's p orbital along the axis of Vzz holds 0.51 electrons, and the two across it 0.71 each on average; In7's p orbital along the axis of Vzz holds 0.51 electrons, and the two across it 0.71 each on average. These counts move charge from anions to cations, so they compare only between sites with like neighbours, and to about 0.03 electron. In our tests such counts followed large changes of a gradient, but not always those of about 10%.", "At La2, La3 and Pd, a coarser mesh of k-points may change the gradient by up to a quarter, or by 0.04 × 10²¹ V/m² where it is small."]}, "run_times": {"this_property": ["Our DFT code, r²SCAN single point with electric field gradients (26 atoms, 144 k-points): 14 s on 16 vCPUs (AMD EPYC).", "Our DFT code, r²SCAN single point with electric field gradients (26 atoms, 72 k-points): 36 s on 4 vCPUs (Intel Xeon).", "Our DFT code, r²SCAN single point (26 atoms, 128 k-points): 46 s on 16 vCPUs (Intel Xeon).", "Together these used 18 vCPU-minutes."]}}